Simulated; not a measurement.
{"formula": "LiYHfS4", "space_group": "Imma", "property": "electric field gradients and quadrupole couplings", "method": {"name": "r²SCAN", "program": "dft", "known_error": "In our tests on 74 crystals, 83 quadrupole couplings of various elements lay typically 10% from the measured ones, and within 25% four times in five, though small ones can be far off."}, "notes": ["The gradients are for atoms at rest. Vzz is the tensor's principal value of largest size. A coupling is the size of eQVzz/h, for the isotope's tabulated quadrupole moment Q (Stone, IAEA, INDC(NDS)-0833, 2021). A site's number counts its element's sites in the structure's order.", "Spin–orbit coupling is left out, which can move the gradients at and beside Hf. In our tests it moved some heavy elements' by next to nothing, and Bi's in Bi₂Se₃ by over half.", "The remaining notes are on the crystal's structure and ground state.", "The gap in r²SCAN is typically 20 to 30% too narrow, by our tests."], "caution": "Some of these results are doubtful; see the notes after them.", "values": {"sites": {"Li": {"Vzz_1e21_V_per_m2": 0.014, "asymmetry": 0.14, "Vzz_axis": "along b", "isotope": "7Li", "quadrupole_coupling_size_MHz": 0.013, "highest_NQR_line_MHz": 0.007}, "Y": {"Vzz_1e21_V_per_m2": 3.01, "asymmetry": 0.88}, "Hf": {"Vzz_1e21_V_per_m2": -8.39, "asymmetry": 0.05, "isotope": "177Hf", "quadrupole_coupling_size_MHz": 684, "highest_NQR_line_MHz": 147}, "S1": {"Vzz_1e21_V_per_m2": -2.43, "asymmetry": 0.23, "isotope": "33S", "quadrupole_coupling_size_MHz": 4.08, "highest_NQR_line_MHz": 2.06}, "S2": {"Vzz_1e21_V_per_m2": 1.88, "asymmetry": 0.17, "isotope": "33S", "quadrupole_coupling_size_MHz": 3.15, "highest_NQR_line_MHz": 1.58}}}, "structure": {"cell": {"a": 7.503, "b": 7.857, "c": 10.927}, "sites": [["Li", "4e", 0, 0.25, 0.6217], ["Y", "4a", 0, 0, 0], ["Hf", "4c", 0.25, 0.25, 0.25], ["S", "8h", 0, 0.0252, 0.2503], ["S", "8i", 0.2476, 0.25, 0.0177]], "relaxed_in": "r²SCAN", "starting_structure": "a calculated one from the Alexandria database"}, "ground_state": {"method": "r²SCAN", "program": "dft", "energy_above_hull_meV_per_atom": 0, "magnetic_order": "none"}, "notes_on_the_results": {"notes": ["Where the asymmetry is near 1, Vzz's sign and axis say little."]}, "run_times": {"this_property": ["r²SCAN single point with electric field gradients (14 atoms, 5×5×5 k-mesh): 19 s on 4 vCPUs (AMD EPYC)."]}}